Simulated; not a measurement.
{"series": "A free film of a compound in the phase monoclinic (P2₁/c) with (010) faces, 6 layers of cations thick, at +3% biaxial strain, bare", "what_changes": "the compound", "about": "These values are gathered from the members' own records, and the series may have further members that aren't given here. A pair of members is compared in the methods that have both. The methods disagree on it if two put it in opposite orders, each by more than any stated margin, and it's otherwise too close to tell if one is within that margin. Signs are counted likewise. A percentage is null where the mean size is within the margin. Agreement between methods doesn't show that they're right.", "quantities": [{"quantity": "the mean surface energy of its two faces, in J/m²", "methods_and_checks": ["Single points, in VASP unless another code is named, on r²SCAN+rVV10 structures that the learned potential PET-MAD searched, at 0 K with static nuclei. One-shot HSE06 is HSE06's energy and levels on r²SCAN+rVV10's orbitals, without self-consistency. r²SCAN+rVV10's bare surface energies, as means over Wulff shapes, against 17 measured on oxides, nearly all by calorimetry on powders: 28% off on average (our mark is 25%), and 7 are too large in size; the changes between them are 79% off (mark 50%), and 37 of 49 go the right way. This missed our marks. The measurements disagree too: monoclinic ZrO2 has 3.45 J/m² by its heat of solution (Radha et al., 2009), and 1.93 by that of adsorbing water (Drazin and Castro, 2015). r²SCAN+rVV10's shifts of the outer atoms, against 18 from diffraction on TiO2, Al2O3, MgO and ZnO: 64% off on average (our mark is 40%), and 12 are too large in size; 16 of 18 have the right sign. This missed our marks. A search with twice the effort, from another seed, found a lower form, by over 0.02 J/m², in 0 of 40 bare films that keep their phase. The largest gain was 0.00 J/m², or 0% of their mean surface energy. The records give the forms so found, but a film with no such start may have missed as much."], "members": [{"member": "HfO2", "r²SCAN+rVV10": 1.972, "r²SCAN": 1.753, "PBEsol": 1.651, "LDA": 1.922, "one-shot HSE06": 1.653, "HSE06": 1.653, "PBEsol in Quantum ESPRESSO": 1.68}, {"member": "ZrO2", "r²SCAN+rVV10": 1.772, "r²SCAN": 1.569, "PBEsol": 1.51, "LDA": 1.775, "one-shot HSE06": 1.519, "HSE06": 1.518}, {"member": "Hf0.5Zr0.5O2", "r²SCAN+rVV10": 1.858, "r²SCAN": 1.647, "PBEsol": 1.57, "LDA": 1.838, "one-shot HSE06": 1.576, "HSE06": 1.576}], "agreement": {"margin": 0.02, "all methods": {"on_each_member's_sign": {"agree": 3, "disagree": 0}, "on_each_pair's_order": {"agree": 3, "disagree": 0}}, "r²SCAN against r²SCAN+rVV10": {"on_each_member's_sign": {"agree": 3, "disagree": 0}, "on_each_pair's_order": {"agree": 3, "disagree": 0}, "mean_difference": -0.211, "mean_absolute_difference_as_percent_of_the_mean_size": 11.3, "mean_absolute_difference_in_changes_between_members_as_percent_of_their_mean_size": 8.0}, "PBEsol against r²SCAN+rVV10": {"on_each_member's_sign": {"agree": 3, "disagree": 0}, "on_each_pair's_order": {"agree": 3, "disagree": 0}, "mean_difference": -0.29, "mean_absolute_difference_as_percent_of_the_mean_size": 15.5, "mean_absolute_difference_in_changes_between_members_as_percent_of_their_mean_size": 29.5}, "LDA against r²SCAN+rVV10": {"on_each_member's_sign": {"agree": 3, "disagree": 0}, "on_each_pair's_order": {"agree": 3, "disagree": 0}, "mean_difference": -0.0223, "mean_absolute_difference_as_percent_of_the_mean_size": 1.3, "mean_absolute_difference_in_changes_between_members_as_percent_of_their_mean_size": 26.5}, "one-shot HSE06 against r²SCAN+rVV10": {"on_each_member's_sign": {"agree": 3, "disagree": 0}, "on_each_pair's_order": {"agree": 3, "disagree": 0}, "mean_difference": -0.285, "mean_absolute_difference_as_percent_of_the_mean_size": 15.2, "mean_absolute_difference_in_changes_between_members_as_percent_of_their_mean_size": 33.0}, "HSE06 against r²SCAN+rVV10": {"on_each_member's_sign": {"agree": 3, "disagree": 0}, "on_each_pair's_order": {"agree": 3, "disagree": 0}, "mean_difference": -0.285, "mean_absolute_difference_as_percent_of_the_mean_size": 15.3, "mean_absolute_difference_in_changes_between_members_as_percent_of_their_mean_size": 32.5}}}, {"quantity": "the film's energy over the compound's usual crystal, in meV per cation", "methods_and_checks": ["Single points, in VASP unless another code is named, on r²SCAN+rVV10 structures that the learned potential PET-MAD searched, at 0 K with static nuclei. One-shot HSE06 is HSE06's energy and levels on r²SCAN+rVV10's orbitals, without self-consistency. r²SCAN+rVV10's bare surface energies, as means over Wulff shapes, against 17 measured on oxides, nearly all by calorimetry on powders: 28% off on average (our mark is 25%), and 7 are too large in size; the changes between them are 79% off (mark 50%), and 37 of 49 go the right way. This missed our marks. The measurements disagree too: monoclinic ZrO2 has 3.45 J/m² by its heat of solution (Radha et al., 2009), and 1.93 by that of adsorbing water (Drazin and Castro, 2015). r²SCAN+rVV10's shifts of the outer atoms, against 18 from diffraction on TiO2, Al2O3, MgO and ZnO: 64% off on average (our mark is 40%), and 12 are too large in size; 16 of 18 have the right sign. This missed our marks. A search with twice the effort, from another seed, found a lower form, by over 0.02 J/m², in 0 of 40 bare films that keep their phase. The largest gain was 0.00 J/m², or 0% of their mean surface energy. The records give the forms so found, but a film with no such start may have missed as much."], "members": [{"member": "HfO2", "r²SCAN+rVV10": 624.2, "r²SCAN": 548.3, "PBEsol": 529.5, "LDA": 640.4, "one-shot HSE06": 521.4, "HSE06": 521.2}, {"member": "ZrO2", "r²SCAN+rVV10": 568.9, "r²SCAN": 498.2, "PBEsol": 500.7, "LDA": 607.2, "one-shot HSE06": 493.3, "HSE06": 492.9}, {"member": "Hf0.5Zr0.5O2", "r²SCAN+rVV10": 592.4, "r²SCAN": 519.1, "PBEsol": 511.7, "LDA": 620.2, "one-shot HSE06": 504.0, "HSE06": 503.6}], "agreement": {"margin": 3.0, "all methods": {"on_each_member's_sign": {"agree": 3, "disagree": 0}, "on_each_pair's_order": {"agree": 3, "disagree": 0}}, "r²SCAN against r²SCAN+rVV10": {"on_each_member's_sign": {"agree": 3, "disagree": 0}, "on_each_pair's_order": {"agree": 3, "disagree": 0}, "mean_difference": -73.3, "mean_absolute_difference_as_percent_of_the_mean_size": 12.3, "mean_absolute_difference_in_changes_between_members_as_percent_of_their_mean_size": 9.4}, "PBEsol against r²SCAN+rVV10": {"on_each_member's_sign": {"agree": 3, "disagree": 0}, "on_each_pair's_order": {"agree": 3, "disagree": 0}, "mean_difference": -81.2, "mean_absolute_difference_as_percent_of_the_mean_size": 13.6, "mean_absolute_difference_in_changes_between_members_as_percent_of_their_mean_size": 47.9}, "LDA against r²SCAN+rVV10": {"on_each_member's_sign": {"agree": 3, "disagree": 0}, "on_each_pair's_order": {"agree": 3, "disagree": 0}, "mean_difference": 27.4, "mean_absolute_difference_as_percent_of_the_mean_size": 4.6, "mean_absolute_difference_in_changes_between_members_as_percent_of_their_mean_size": 40.0}, "one-shot HSE06 against r²SCAN+rVV10": {"on_each_member's_sign": {"agree": 3, "disagree": 0}, "on_each_pair's_order": {"agree": 3, "disagree": 0}, "mean_difference": -88.9, "mean_absolute_difference_as_percent_of_the_mean_size": 14.9, "mean_absolute_difference_in_changes_between_members_as_percent_of_their_mean_size": 49.2}, "HSE06 against r²SCAN+rVV10": {"on_each_member's_sign": {"agree": 3, "disagree": 0}, "on_each_pair's_order": {"agree": 3, "disagree": 0}, "mean_difference": -89.3, "mean_absolute_difference_as_percent_of_the_mean_size": 15.0, "mean_absolute_difference_in_changes_between_members_as_percent_of_their_mean_size": 48.8}}}, {"quantity": "the film's gap, in eV", "methods_and_checks": ["Single points, in VASP unless another code is named, on r²SCAN+rVV10 structures that the learned potential PET-MAD searched, at 0 K with static nuclei. One-shot HSE06 is HSE06's energy and levels on r²SCAN+rVV10's orbitals, without self-consistency. The crystals' ionisation energies in HSE06, one-shot or self-consistent, against 9 from photoemission on oxides and GaN: 7% off on average (our mark is 10%), and 3 are too large in size; the changes between them are 71% off (mark 50%), and 24 of 27 go the right way. This missed our marks. A search with twice the effort, from another seed, found a lower form, by over 0.02 J/m², in 0 of 40 bare films that keep their phase. The largest gain was 0.00 J/m², or 0% of their mean surface energy. The records give the forms so found, but a film with no such start may have missed as much. One-shot gaps are wider than self-consistent ones by 10% in TiO2, 32% in CeO2, and within 5% of them in our other compounds that had both."], "members": [{"member": "HfO2", "r²SCAN+rVV10": 4.17, "one-shot HSE06": 5.43, "HSE06": 5.31}, {"member": "ZrO2", "r²SCAN+rVV10": 3.83, "one-shot HSE06": 5.05, "HSE06": 4.93}, {"member": "Hf0.5Zr0.5O2", "r²SCAN+rVV10": 3.89, "one-shot HSE06": 5.12, "HSE06": 5.01}], "agreement": {"margin": 0.05, "all methods": {"on_each_member's_sign": {"agree": 3, "disagree": 0}, "on_each_pair's_order": {"agree": 3, "disagree": 0}}, "one-shot HSE06 against r²SCAN+rVV10": {"on_each_member's_sign": {"agree": 3, "disagree": 0}, "on_each_pair's_order": {"agree": 3, "disagree": 0}, "mean_difference": 1.24, "mean_absolute_difference_as_percent_of_the_mean_size": 31.2, "mean_absolute_difference_in_changes_between_members_as_percent_of_their_mean_size": 11.8}, "HSE06 against r²SCAN+rVV10": {"on_each_member's_sign": {"agree": 3, "disagree": 0}, "on_each_pair's_order": {"agree": 3, "disagree": 0}, "mean_difference": 1.12, "mean_absolute_difference_as_percent_of_the_mean_size": 28.3, "mean_absolute_difference_in_changes_between_members_as_percent_of_their_mean_size": 11.8}}}, {"quantity": "the crystal's ionisation energy through the film's faces, as their mean, in eV", "methods_and_checks": ["Single points, in VASP unless another code is named, on r²SCAN+rVV10 structures that the learned potential PET-MAD searched, at 0 K with static nuclei. One-shot HSE06 is HSE06's energy and levels on r²SCAN+rVV10's orbitals, without self-consistency. The crystals' ionisation energies in HSE06, one-shot or self-consistent, against 9 from photoemission on oxides and GaN: 7% off on average (our mark is 10%), and 3 are too large in size; the changes between them are 71% off (mark 50%), and 24 of 27 go the right way. This missed our marks. A search with twice the effort, from another seed, found a lower form, by over 0.02 J/m², in 0 of 40 bare films that keep their phase. The largest gain was 0.00 J/m², or 0% of their mean surface energy. The records give the forms so found, but a film with no such start may have missed as much. One-shot gaps are wider than self-consistent ones by 10% in TiO2, 32% in CeO2, and within 5% of them in our other compounds that had both."], "members": [{"member": "HfO2", "r²SCAN+rVV10": 8.25, "one-shot HSE06": 8.98, "HSE06": 8.99}, {"member": "ZrO2", "r²SCAN+rVV10": 8.11, "one-shot HSE06": 8.84, "HSE06": 8.84}, {"member": "Hf0.5Zr0.5O2", "r²SCAN+rVV10": 8.16, "one-shot HSE06": 8.89, "HSE06": 8.9}], "agreement": {"margin": 0.05, "all methods": {"on_each_member's_sign": {"agree": 3, "disagree": 0}, "on_each_pair's_order": {"agree": 2, "disagree": 0, "too_close_to_tell": 1}}, "one-shot HSE06 against r²SCAN+rVV10": {"on_each_member's_sign": {"agree": 3, "disagree": 0}, "on_each_pair's_order": {"agree": 2, "disagree": 0, "too_close_to_tell": 1}, "mean_difference": 0.73, "mean_absolute_difference_as_percent_of_the_mean_size": 8.9, "mean_absolute_difference_in_changes_between_members_as_percent_of_their_mean_size": 0.0}, "HSE06 against r²SCAN+rVV10": {"on_each_member's_sign": {"agree": 3, "disagree": 0}, "on_each_pair's_order": {"agree": 2, "disagree": 0, "too_close_to_tell": 1}, "mean_difference": 0.737, "mean_absolute_difference_as_percent_of_the_mean_size": 9.0, "mean_absolute_difference_in_changes_between_members_as_percent_of_their_mean_size": 7.1}}}, {"quantity": "the mean surface stress, in N/m", "methods_and_checks": ["Single points, in VASP unless another code is named, on r²SCAN+rVV10 structures that the learned potential PET-MAD searched, at 0 K with static nuclei. One-shot HSE06 is HSE06's energy and levels on r²SCAN+rVV10's orbitals, without self-consistency. It hasn't been checked against measurements. A search with twice the effort, from another seed, found a lower form, by over 0.02 J/m², in 0 of 40 bare films that keep their phase. The largest gain was 0.00 J/m², or 0% of their mean surface energy. The records give the forms so found, but a film with no such start may have missed as much."], "members": [{"member": "HfO2", "r²SCAN+rVV10": 5.88}, {"member": "ZrO2", "r²SCAN+rVV10": 5.55}, {"member": "Hf0.5Zr0.5O2", "r²SCAN+rVV10": 5.69}]}]}